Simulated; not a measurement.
{"formula": "LiFeGe2O6", "space_group": "C2/c", "property": "band gap", "method": {"name": "HSE06, without phonons or spin–orbit coupling", "program": "dft", "known_error": "In our tests on 44 magnetic insulators of 3d metals, HSE06 missed the measured gap, mostly an edge of absorption, by 0.7 eV on average, and was usually too wide."}, "notes": ["Whether the gap is direct is judged in the zone of the magnetic cell, which is twice as large as the crystal's primitive cell and folds its bands.", "Excitations within a partly filled d shell can absorb light far below this gap.", "The remaining notes are on the crystal's structure and ground state.", "r²SCAN+U can choose the wrong magnetic order, or give one to a crystal that really has none."], "caution": "The crystal's structure or ground state is in some doubt; see the notes after the results.", "structure": {"cell": {"a": 10.215, "b": 8.601, "c": 5.544, "beta": 110.65}, "sites": [["Li", "4e", 0, 0.2249, 0.25], ["Fe", "4e", 0, 0.5951, 0.25], ["Ge", "8f", 0.2131, 0.093, 0.7458], ["O", "8f", 0.1033, 0.4084, 0.1463], ["O", "8f", 0.1413, 0.0296, 0.4217], ["O", "8f", 0.1439, 0.2773, 0.714]], "relaxed_in": "r²SCAN+U (U = 2.5 eV on Fe)", "starting_structure": "a calculated one from the Materials Project"}, "values": {"band_gap_eV": 4.18, "gap_type": "indirect, but nearly direct", "least_direct_gap_eV": 4.19, "sizes_of_the_largest_moments_within_atomic_spheres_μB": {"Fe": 3.98, "O": 0.12}}, "measured": ["Measured on LiFeGe2O6 (P21/c): ordered moment 4.48 μB (for Fe, at 1.5 K, by neutron diffraction)."], "ground_state": {"method": "r²SCAN+U", "program": "dft", "energy_above_hull_meV_per_atom": 16, "band_gap_eV": 3.06, "magnetic_order": "antiferromagnetic"}, "notes_on_the_results": {"notes": ["The remaining notes are on the crystal's structure and ground state.", "Another structure of this formula, a measured one (COD 9013617) in space group P2_1/c, lies 9 meV per atom below the crystal."]}, "run_times": {"this_property": ["HSE06 single point with band energies (40 atoms, 16 k-points, bands at 7 k-points, spin-polarised): 2.0 min on 16 vCPUs (AMD EPYC)."]}}